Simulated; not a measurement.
{"formula": "Sr2MgH6", "space_group": "P-3m1", "property": "Seebeck coefficient against doping and temperature", "of": {"carriers": "holes"}, "method": {"name": "Boltzmann equation at a constant relaxation time, on r²SCAN's bands with spin–orbit coupling", "program": "The DFT code and BoltzTraP2 26.3.1", "known_error": "In our only tests with gaps over 1 eV in r²SCAN, on three oxides and TiCoSb, whose gaps reach 2.2 eV, it fell short of all 14 measured coefficients, typically by a third."}, "notes": ["BoltzTraP2 interpolated the bands from 283 k-points that symmetry leaves distinct, and misses further points near the edges by about 2 meV.", "Each mass is that of one parabolic band with as many holes and the same conductivity or Seebeck coefficient.", "The values without an axis are for grains of all orientations side by side.", "While one sign of carrier conducts, the coefficient depends on how the relaxation time changes with energy, and not on its length. The second set of values has scattering in proportion to the density of states, which in doped crystals missed measurements by more, nearly always falling short, and sometimes had the wrong sign.", "The highest power factor is sought among the dopings of 10¹⁷ to 10²¹ per cm³ that give the coefficient the carriers' own sign, and leave the Fermi level within 0.5 eV of the gap.", "Doping only moves the Fermi level in the static crystal's bands, which is crude at 10²¹ per cm³. Phonon drag and polarons are left out, and whether the crystal can be so doped or so heated isn't calculated.", "The remaining notes are on the crystal's structure and ground state.", "The gap in r²SCAN is typically 20 to 30% too narrow, by our tests."], "values": {"net_doping_per_cm3": [1e+18, 1e+19, 1e+20, 1e+21], "seebeck_coefficient_microvolt_per_K": {"300 K": [610, 413, 222, 58], "600 K": [686, 488, 291, 106], "900 K": [730, 532, 335, 147]}, "seebeck_coefficient_with_scattering_by_density_of_states_microvolt_per_K": {"300 K": [532, 338, 170, 48], "600 K": [646, 449, 256, 81], "900 K": [693, 495, 298, 110]}, "seebeck_coefficient_by_axis_microvolt_per_K": {"a": {"300 K": [610, 413, 222, 56], "600 K": [682, 484, 287, 98], "900 K": [720, 522, 324, 132]}, "c": {"300 K": [610, 413, 223, 59], "600 K": [688, 490, 293, 109], "900 K": [733, 535, 338, 151]}}, "conductivity_over_relaxation_time_1e18_per_ohm_m_s": {"300 K": [0.038, 0.37, 3.6, 31], "600 K": [0.033, 0.33, 3.2, 29], "900 K": [0.03, 0.29, 2.9, 26]}, "conductivity_over_relaxation_time_by_axis_1e18_per_ohm_m_s": {"a": {"300 K": [0.013, 0.13, 1.3, 10], "600 K": [0.011, 0.11, 1.1, 9.4], "900 K": [0.0098, 0.097, 0.96, 8.4]}, "c": {"300 K": [0.087, 0.86, 8.3, 71], "600 K": [0.076, 0.76, 7.5, 67], "900 K": [0.069, 0.69, 6.8, 63]}}, "fermi_level_below_the_valence_band_top_eV": {"300 K": [-0.11, -0.05, 0.01, 0.14], "600 K": [-0.29, -0.17, -0.04, 0.13], "900 K": [-0.48, -0.3, -0.12, 0.1]}, "conductivity_mass_in_electron_masses": {"300 K": [0.75, 0.75, 0.78, 0.92], "600 K": [0.86, 0.86, 0.87, 0.99], "900 K": [0.95, 0.96, 0.97, 1.1]}, "seebeck_mass_in_electron_masses": {"300 K": [2.5, 2.5, 2.5, 2.0], "600 K": [2.2, 2.2, 2.2, 1.9], "900 K": [2.1, 2.1, 2.1, 2.0]}, "highest_power_factor_over_relaxation_time_1e10_W_per_m_K2_s": {"300 K": 20, "600 K": 38, "900 K": 58}, "doping_at_that_power_factor_per_cm3": {"300 K": 2e+20, "600 K": 4e+20, "900 K": 8e+20}, "seebeck_coefficient_at_that_power_factor_microvolt_per_K": {"300 K": 160, "600 K": 170, "900 K": 167}, "gap_of_these_bands_eV": 3.31}, "structure": {"cell": {"a": 5.471, "c": 4.187}, "sites": [["Sr", "2d", "1/3", "2/3", 0.2636], ["Mg", "1a", 0, 0, 0], ["H", "6i", 0.1767, 0.8233, 0.7652]], "relaxed_in": "r²SCAN", "starting_structure": "a calculated one from the Materials Project"}, "ground_state": {"method": "r²SCAN", "program": "dft", "energy_above_hull_meV_per_atom": 5, "magnetic_order": "none"}, "notes_on_the_results": {"notes": ["The bands have a gap of 3.31 eV, against a gap of 3.31 eV without spin–orbit coupling.", "Within 0.3 eV of their top, the valence bands have maxima at K (2 valleys). Valleys with a barrier of under 15 meV between them count as one."]}, "run_times": {"this_property": ["r²SCAN+SOC single point with band energies, 3 runs (9 atoms, 150 k-points): from 7 s (bands at 53 k-points) to 7 s (bands at 119 k-points) on 16 vCPUs (AMD EPYC), summing to 21 s.", "BoltzTraP2, band interpolation and Boltzmann transport (9 atoms, 6 bands, 283 irreducible k-points): 7 s on 4 vCPUs (AMD EPYC).", "BoltzTraP2, band interpolation and search for valleys (9 atoms, 6 bands, 283 irreducible k-points): 5 s on 4 vCPUs (AMD EPYC).", "Together these used 6.4 vCPU-minutes."]}}